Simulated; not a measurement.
{"formula": "Y3Au2Zn3", "space_group": "Cmcm", "property": "Bader charges", "method": {"name": "r²SCAN, with Bader's analysis of the density", "program": "our DFT code", "known_error": "In our tests on over 100 crystals, our DFT code's and VASP's mean charges of an element differed by 0.01 e in the median, and by about 0.3 e at most, in perchlorates, where our DFT code's match a calculation with all the electrons."}, "notes": ["Sites are numbered by element in the order of the structure's list, and are given only where an element's atoms differ by 0.05 e or more.", "A Bader charge is not an oxidation state: in a salt it's usually smaller, and in an alloy it also counts how the atoms share the space.", "Our own script averages the atoms' charges, and gives any maximum of the density on a bond between two like atoms of a non-metal or metalloid to those atoms.", "Electrons between the atoms, as in an electride, count as an atom's unless the density has a maximum there.", "The values leave out spin–orbit coupling."], "values": {"mean_charges_e": {"Y": 1.67, "Au": -1.62, "Zn": -0.59}, "charges_of_unlike_sites_e": {"Y1": 1.63, "Y2": 1.68, "Zn1": -1.06, "Zn2": -0.35}, "mean_basin_volumes_Å3": {"Y": 16.9, "Au": 28.6, "Zn": 20.9}}, "structure": {"cell": {"a": 4.457, "b": 10.397, "c": 14.705}, "sites": [["Y", "4c", 0, 0.1321, 0.25], ["Y", "8f", 0, 0.4034, 0.103], ["Au", "8f", 0, 0.3025, 0.6051], ["Zn", "4c", 0, 0.847, 0.25], ["Zn", "8f", 0, 0.1068, 0.0407]], "relaxed_in": "r²SCAN", "starting_structure": "a calculated one from the Alexandria database"}, "ground_state": {"method": "r²SCAN", "program": "our DFT code", "energy_above_hull_meV_per_atom": 52, "magnetic_order": "none"}, "run_times": {"this_property": ["Our DFT code, r²SCAN single point with Bader charges (16 atoms, 288 k-points): 26 s on 16 vCPUs (AMD EPYC)."]}}